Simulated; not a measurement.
{"formula": "C15H14N2OS", "space_group": "P-1", "property": "relaxed structure and formation energy", "method": {"name": "r²SCAN+rVV10", "program": "dft", "known_error": "On molecular and organic crystals with hydrogen in our tests, none with a Hubbard U, it put 14 formation energies 0.1 eV per atom below their measured enthalpies, and made volumes 5% too small, on average. Its competing phases and elements may have used any of our builds. Put on one zero, their energies agreed within 0.13 meV per atom in nine of ten, but about one magnetic run in fifty ended in another state."}, "notes": ["The hull is built from a list of measured and predicted phases of these elements, in the same method. Most of those were relaxed by a learned potential and then loosely by DFT, which in a few left the potential's cell as it was.", "The formation energy leaves out zero-point energy, which matters with so much hydrogen, and in our tests those of compounds rich in N–H bonds lay 0.06 to 0.19 eV per atom below their measured enthalpies.", "The cohesive energy is relative to free atoms, and not to free molecules.", "An organic compound can lie far above the hull and still keep, since its bonds change only over high barriers.", "The groups are judged by their atoms' distances, and leave out bonds to metals.", "A label such as C1 counts that element's sites, in the structure's order.", "The formation energy is relative to graphite, H₂ molecules, O₂ molecules, N₂ molecules and orthorhombic S₈.", "Our list of phases has no other structure of this formula, so none was compared.", "In a crystal of molecules, the gap in r²SCAN+rVV10 was typically 35 to 45% narrower than by G₀W₀ in our tests."], "structure": {"cell": {"a": 8.303, "b": 8.613, "c": 10.754, "alpha": 90.95, "beta": 107.68, "gamma": 116.19}, "sites": [["C", "2i", -0.0024, 0.3243, 0.4441], ["C", "2i", 0.0429, 0.1653, 0.6225], ["C", "2i", 0.0696, 0.7756, 0.4651], ["C", "2i", 0.1811, 0.3711, 0.4451], ["C", "2i", 0.206, 0.9734, 0.0556], ["C", "2i", 0.218, 0.4262, 0.0696], ["C", "2i", 0.2251, 0.2076, 0.621], ["C", "2i", 0.233, 0.5793, 0.1276], ["C", "2i", 0.2489, 0.4188, 0.9499], ["C", "2i", 0.2953, 0.3143, 0.5339], ["C", "2i", 0.2859, 0.7275, 0.0683], ["C", "2i", 0.293, 0.5653, 0.8881], ["C", "2i", 0.313, 0.7207, 0.9471], ["C", "2i", 0.3355, 0.1333, 0.7113], ["C", "2i", 0.4158, 0.9568, 0.2604], ["H", "2i", -0.0114, 0.0814, 0.6897], ["H", "2i", 0.0929, 0.6334, 0.6261], ["H", "2i", 0.0954, 0.9622, 0.0952], ["H", "2i", 0.1425, 0.909, 0.9529], ["H", "2i", 0.2121, 0.8097, 0.4654], ["H", "2i", 0.1824, 0.3128, 0.1186], ["H", "2i", 0.2031, 0.5852, 0.2183], ["H", "2i", 0.2355, 0.4511, 0.3763], ["H", "2i", 0.2408, 0.3004, 0.9054], ["H", "2i", 0.3022, 0.1119, 0.0626], ["H", "2i", 0.3178, 0.5605, 0.795], ["H", "2i", 0.3517, 0.8367, 0.901], ["H", "2i", 0.4391, 0.3529, 0.5354], ["H", "2i", 0.4497, 0.1059, 0.5715], ["O", "2i", 0.3069, 0.0857, 0.8123], ["N", "2i", 0.3117, 0.8882, 0.1321], ["N", "2i", 0.472, 0.1174, 0.6709], ["S", "2i", 0.4155, 0.126, 0.3396]], "relaxed_in": "r²SCAN+rVV10", "before_relaxation": {"source": "a measured one from the Crystallography Open Database", "space_group": "P-1", "cell": {"a": 8.455, "b": 8.904, "c": 10.729, "alpha": 91.14, "beta": 107.44, "gamma": 113.03}, "sites": [["C", "2i", 0.0001, 0.3225, 0.4487], ["C", "2i", 0.0482, 0.1629, 0.6192], ["C", "2i", 0.0638, 0.7786, 0.4677], ["C", "2i", 0.1765, 0.3702, 0.4519], ["C", "2i", 0.1974, 0.9628, 0.057], ["C", "2i", 0.2228, 0.4445, 0.0759], ["C", "2i", 0.2246, 0.2066, 0.6212], ["C", "2i", 0.2386, 0.5914, 0.1339], ["C", "2i", 0.253, 0.4336, 0.9583], ["C", "2i", 0.292, 0.3133, 0.5395], ["C", "2i", 0.2922, 0.7306, 0.0744], ["C", "2i", 0.2999, 0.5711, 0.8969], ["C", "2i", 0.3208, 0.7206, 0.9552], ["C", "2i", 0.3375, 0.1346, 0.7124], ["C", "2i", 0.4154, 0.9548, 0.2596], ["H", "2i", 0.004, 0.091, 0.669], ["H", "2i", 0.078, 0.632, 0.61], ["H", "2i", 0.11, 0.954, 0.095], ["H", "2i", 0.143, 0.905, 0.971], ["H", "2i", 0.181, 0.807, 0.469], ["H", "2i", 0.19, 0.352, 0.118], ["H", "2i", 0.208, 0.597, 0.2089], ["H", "2i", 0.221, 0.433, 0.4], ["H", "2i", 0.242, 0.333, 0.919], ["H", "2i", 0.269, 0.075, 0.059], ["H", "2i", 0.318, 0.568, 0.811], ["H", "2i", 0.357, 0.82, 0.9135], ["H", "2i", 0.412, 0.343, 0.5422], ["H", "2i", 0.455, 0.1101, 0.5915], ["O", "2i", 0.3126, 0.0916, 0.8139], ["N", "2i", 0.3124, 0.8859, 0.1351], ["N", "2i", 0.471, 0.1181, 0.6716], ["S", "2i", 0.412, 0.1176, 0.337]]}}, "values": {"formation_energy_eV_per_atom": -0.071, "energy_above_hull_meV_per_atom": 190, "cohesive_energy_eV_per_atom": 5.04, "band_gap_eV": 2.81, "gap_is_direct": false, "least_direct_gap_eV": 2.83, "density_g_per_cm3": 1.39, "volume_Å3_per_atom": 9.81, "magnetic_order": "none", "covalent_groups_of_non_metals_per_formula_unit": {"C15H14N2OS": 1}, "dimensions_of_bonding": 0, "is_polar": false, "nearest_neighbours_Å": {"H–N": 1.02, "C–H": 1.08, "C–O": 1.22, "C–N": 1.34, "C–C": 1.39, "C–S": 1.68}, "neighbours": {"C1, C2, C3, C4, C6, C8, C9, C10, C12 and C13": "1 H at 1.08 to 1.09 Å and 2 C at 1.39 to 1.40 Å (C–C–C 119 to 121°)", "C5": "3 H (1 at 1.08 and 2 at 1.09 Å) and 1 N at 1.46 Å", "C7": "3 C (2 at 1.40 and 1 at 1.48 Å)", "C11": "2 C at 1.39 Å and 1 N at 1.43 Å", "C14": "1 O at 1.22 Å, 1 N at 1.39 Å and 1 C at 1.48 Å", "C15": "2 N at 1.34 and 1.39 Å (118° apart) and 1 S at 1.68 Å", "H1, H2, H3, H4, H5, H6, H7, H8, H9, H10, H11, H12 and H13": "1 C at 1.08 to 1.09 Å", "H14": "1 N at 1.02 Å, facing 1 S at 2.44 Å (N–H···S 171°)", "O": "1 C at 1.22 Å", "N1": "3 C (1 at 1.34, 1 at 1.43 and 1 at 1.46 Å)", "N2": "1 H at 1.02 Å and 2 C at 1.39 Å (C–N–C 123°)", "S": "1 C at 1.68 Å"}, "lowest_mixture_of_other_formulas": [{"formula": "C", "share_of_atoms": 0.424}, {"formula": "(NH4)2S", "space_group": "Fm-3m", "share_of_atoms": 0.333, "formation_energy_eV_per_atom": -0.377, "structure_is_from": "OQMD"}, {"formula": "CH4", "space_group": "I-43m", "share_of_atoms": 0.151, "formation_energy_eV_per_atom": -0.258, "structure_is_from": "the Materials Project"}, {"formula": "H2O", "space_group": "R-3", "share_of_atoms": 0.091, "formation_energy_eV_per_atom": -1.067, "structure_is_from": "the Materials Project"}], "energy_above_that_mixture_meV_per_atom": 190}, "measured": ["Measured at an unlisted temperature: a = 8.455 Å, b = 8.904 Å, c = 10.729 Å, α = 91.14°, β = 107.44° and γ = 113.03° (Acta Crystallographica C, 1999; COD 2008807). The relaxed volume is 7.6% smaller. In the measured cell, the relaxed fractional coordinates put every atom but H within 0.16 Å of its measured place, and every H within 0.34 Å. A measured place of H is often rough, above all where it was found with X-rays, which hardly see H and put it too near the atom that it is bonded to."], "notes_on_the_results": {"notes": ["DFT reaches this structure both by itself and after a learned potential has taken the relaxation's first steps. No distortion of lower symmetry was looked for, except any that an order of spins or orbitals brings, so the crystal may be unstable against one.", "Its volume ends 8% smaller than in the measured structure from which it began. The calculation leaves out thermal and zero-point expansion.", "The strongest bonds, judged by their lengths, form separate C₁₅H₁₄ON₂S groups, and the shortest contact between those is H–H at 2.09 Å. Between atoms other than H it is C–O at 3.03 Å.", "No moments survive from a start with parallel spins.", "The band gap is indirect, from Γ to a point near k = (0.15, 0.2, −0.4). The least direct gap lies at a point near k = (0.14, 0.19, −0.32). Here k is in the reciprocal axes of the conventional cell."]}, "run_times": {"relaxation_and_ground_state": ["The learned potential PET-MAD, first guess at the structure, which DFT may not use (66 atoms): 31 s on 4 vCPUs (Intel Xeon).", "r²SCAN+rVV10 single point, 2 runs (66 atoms, 18 k-points, spin-polarised): 18 to 23 s each on 16 vCPUs (AMD EPYC).", "r²SCAN+rVV10 relaxation, 5 runs (66 atoms): from 11 s (18 k-points, 2 steps) to 35 s (18 k-points, 13 steps) on 16 vCPUs, summing to 2.0 min.", "r²SCAN+rVV10 single point with band energies, 3 runs (66 atoms, 18 k-points): from 15 s (bands at 30 k-points) to 25 s (bands at 69 k-points) on 16 vCPUs (AMD EPYC), summing to 61 s.", "Together these used 61 vCPU-minutes."]}}